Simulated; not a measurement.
{"material": "amorphous SiO₂/largely crystalline HfO₂ with an oxide layer of 50% B and 50% Y", "family": "dipole layers between amorphous silica and largely crystalline hafnia", "design": {"dopant": "B", "codopant": "Y", "share": 50}, "added_cations_1e14_per_cm2": {"B": 3.63, "Y": 3.63}, "method": "Learned potentials made this structure. NEP89 quenched the two films, and PET-MAD relaxed them, and then, with every mass set to 25 u, melted the middle of the stack at 5000 K, held it at 3200 K for 4.5 ps, cooled it to 1400 K in 9 ps and then to 100 K, and relaxed it. r²SCAN at 500 eV (PAW, Γ point, dipole correction) then relaxed it for up to 12 steps, towards 0.12 eV/Å. Atoms tagged 0 stayed where the potentials put them, and those tagged 2 moved as one body. The undoped stacks' and crystalline oxides' values were calculated beforehand in the DFT code, with the same PAW files. A threshold shift is the vacuum step of a blank, which is the same stack with a layer of HfO₂, less this stack's.", "check_against_measurements": "This method missed its check: for six elements, differences between mean shifts were 0.32 V off, where 0.25 was allowed and predicting no change gives 0.44. That supports a large change's direction, and not its size. The other quantities are unchecked. No measured shift was compared for B. Measured with Y alone, in other stacks: −0.14 V for 0.1 nm of its oxide, and −0.22 V for 0.7 nm (Zheng et al., IEEE Transactions on Electron Devices, 2022).", "limits": "There is no silicon channel, gate metal or fixed charge, and the layer was put at the interface by hand. The potentials have no explicit long-range electrostatics. PET-MAD's energies favour large dipoles more than r²SCAN's do, so it probably exaggerates differences between layers. The slab's free faces can set its gap. The melt's height is fixed by an assumed volume for each oxide, which the added thickness mostly repeats.", "note": "This is one small glass. Its step scatters from glass to glass by 0.6 to 1.2 V, depending on the layer, so only the mean of many is a prediction. A state's shares are as the DFT code divides it among the atoms, and another division would give other shares.", "zero_of_the_shifts": "The blank only adds HfO₂ to HfO₂, which should shift nothing, yet its vacuum step lies 0.26 ± 0.05 V from that of the stack with no layer, for an unknown cause. So the zero of these shifts is unsure by about that much, and those from the blank were mostly more negative than the measured ones. This layer's mean shift is negative from the blank and positive from the stack with no layer, so the calculation doesn't show which way it moves a threshold.", "threshold_shift_of_all_cells_V": {"mean": -0.194, "standard_error": 0.08, "cells": 128, "mean_from_the_stack_with_no_layer": 0.071}, "r2SCAN": {"vacuum_step_hafnia_less_silica_eV": -1.928, "slab_gap_eV": 4.086, "highest_filled_state_shares": {"O": 0.95, "Si": 0.02, "Hf": 0.01, "B": 0.01, "Y": 0.01}, "lowest_empty_state_shares": {"O": 0.39, "Si": 0.0, "Hf": 0.61, "B": 0.0, "Y": 0.0}, "threshold_shift_V": -0.458, "largest_force_left_eV_per_angstrom": 0.118, "dopants": {"B": {"effective_coordination_number": 2.98, "oxygen_bond_angstrom": 1.362, "share_of_its_oxygens_on_Si": 0.45, "share_of_its_oxygens_on_Hf": 0.36}, "Y": {"effective_coordination_number": 5.1, "oxygen_bond_angstrom": 2.259, "share_of_its_oxygens_on_Si": 0.32, "share_of_its_oxygens_on_Hf": 0.63}}, "Si_O_Si_bridges": 43, "oxygens_on_one_Si": 10, "O_O_bonds": 0}, "structure_from_the_learned_potentials": {"cell_angstrom": [10.5, 10.5, 29.0], "elements": "O Si Si Si O O O Si O O O Si Si O Si O Si Si Si O Si O O Si O O O Si Si O O O O O Si O O Si O O Si O O O O Si O O Si O O O O Si O Si O O O Si Si O O Si O O O O O O O O Hf O O Hf O O O O Hf O O Hf Hf O Hf O O O Hf O Hf O O O O O Hf O Hf O O O Hf O O Hf O O Hf Hf O O Hf O O O O Hf Hf O O O O Hf O Hf O O Hf O O O Hf O O O Hf O Hf O O Hf O O O O O O B B O Y O O O Y Y B O Y O B", "tags": "11100011111001000110111001011001110001011000001100101011000001110010000121212211121221122211111221212111221211112122221122111122221211222222112111111111111111111111", "positions_angstrom": [[1.909, 1.893, 12.978], [4.876, 5.338, 10.9], [6.652, 6.972, 9.181], [1.159, 3.825, 5.994], [6.919, 7.622, 6.01], [6.469, 1.469, 6.231], [10.128, 3.949, 9.824], [9.578, 2.592, 10.541], [7.522, 9.216, 13.509], [7.784, 10.303, 11.05], [4.026, 9.192, 11.133], [8.874, 3.632, 6.319], [10.361, 4.846, 8.494], [3.923, 0.102, 13.278], [3.841, 4.795, 5.798], [1.033, 4.197, 7.58], [7.846, 0.888, 6.908], [7.251, 0.925, 9.997], [4.167, 10.472, 10.118], [4.77, 3.497, 5.399], [7.622, 5.724, 11.575], [9.94, 1.189, 9.826], [10.444, 7.654, 12.022], [8.081, 8.376, 6.893], [1.217, 0.791, 8.23], [8.802, 4.974, 12.323], [1.856, 8.238, 7.411], [3.474, 9.147, 12.689], [0.438, 0.003, 9.403], [8.982, 2.022, 6.613], [10.392, 9.069, 8.863], [6.235, 4.778, 11.715], [5.448, 6.773, 10.325], [4.509, 5.406, 14.41], [2.26, 1.358, 7.128], [3.602, 4.779, 7.397], [3.718, 9.927, 8.621], [8.26, 10.399, 12.584], [2.317, 4.683, 5.205], [7.909, 2.371, 10.56], [3.42, 1.495, 12.515], [7.567, 8.204, 8.453], [1.594, 2.268, 5.979], [10.159, 4.002, 5.368], [4.715, 6.122, 5.476], [6.066, 3.047, 6.282], [3.696, 5.642, 11.931], [5.647, 0.684, 9.977], [0.318, 7.854, 7.887], [0.245, 6.421, 8.66], [1.123, 9.951, 10.755], [8.157, 9.908, 6.352], [1.872, 9.117, 12.966], [4.162, 3.597, 8.339], [9.854, 10.146, 12.65], [3.485, 6.239, 13.441], [7.372, 3.883, 5.757], [3.384, 2.216, 7.94], [7.768, 0.681, 8.494], [3.17, 9.232, 7.245], [5.41, 7.195, 6.486], [4.3, 4.216, 9.841], [7.79, 6.066, 9.955], [0.53, 9.132, 12.058], [5.585, 6.609, 8.001], [2.811, 0.039, 6.351], [3.344, 1.164, 10.887], [9.612, 7.793, 6.766], [8.996, 4.578, 7.642], [4.389, 8.449, 6.554], [5.712, 3.369, 7.854], [4.032, 7.804, 13.413], [4.186, 0.031, 23.366], [1.808, 10.48, 18.151], [5.658, 0.032, 21.981], [3.095, 0.225, 19.572], [2.893, 8.789, 23.738], [8.178, 7.031, 21.787], [9.712, 8.767, 20.079], [7.081, 8.84, 19.999], [0.369, 1.81, 18.257], [8.181, 3.532, 21.788], [1.618, 6.951, 18.12], [4.186, 3.532, 23.369], [6.77, 5.285, 22.273], [7.179, 6.946, 18.192], [0.188, 5.257, 17.796], [5.653, 7.033, 21.979], [0.087, 1.782, 23.789], [0.086, 8.783, 23.792], [7.369, 0.004, 15.445], [9.543, 3.409, 17.939], [8.305, 3.523, 19.581], [6.999, 1.73, 20.043], [1.696, 5.3, 20.217], [2.932, 0.033, 21.78], [5.334, 8.781, 23.794], [2.04, 8.756, 20.061], [9.438, 3.532, 23.369], [7.272, 0.051, 17.88], [1.519, 5.286, 22.267], [4.013, 2.076, 19.144], [1.573, 3.683, 18.073], [4.684, 7.414, 18.824], [1.523, 1.784, 22.266], [0.402, 7.035, 21.976], [9.502, 5.327, 19.51], [6.773, 1.782, 22.274], [9.239, 0.414, 15.549], [9.5, 1.837, 19.878], [6.089, 8.793, 18.142], [8.536, 7.092, 19.704], [5.658, 3.533, 21.982], [7.028, 5.353, 20.194], [1.522, 8.784, 22.265], [0.407, 0.034, 21.976], [0.084, 5.284, 23.792], [5.331, 5.283, 23.795], [9.957, 5.503, 15.985], [2.741, 3.55, 19.677], [9.436, 7.033, 23.369], [8.184, 0.026, 21.788], [4.083, 5.025, 19.44], [9.629, 7.395, 17.877], [9.851, 10.47, 18.208], [8.43, 0.103, 19.659], [2.93, 3.534, 21.785], [9.441, 0.03, 23.368], [8.144, 5.285, 23.742], [8.147, 1.784, 23.744], [0.509, 8.82, 18.536], [2.89, 5.288, 23.738], [8.671, 7.316, 14.26], [6.744, 3.731, 18.206], [6.771, 8.783, 22.272], [2.926, 7.042, 21.783], [0.405, 3.535, 21.976], [2.894, 1.785, 23.738], [4.183, 7.034, 23.367], [5.334, 1.782, 23.795], [2.918, 6.86, 19.63], [1.671, 1.774, 20.101], [8.144, 8.782, 23.745], [5.773, 5.489, 18.546], [4.682, 10.164, 18.498], [7.61, 1.115, 13.434], [10.303, 1.974, 14.123], [0.602, 1.669, 16.307], [6.781, 4.879, 14.878], [4.527, 2.582, 12.902], [0.561, 2.11, 13.012], [7.85, 7.855, 13.333], [5.466, 5.776, 16.572], [8.015, 6.54, 16.144], [6.246, 1.601, 15.736], [1.972, 6.037, 13.853], [7.328, 7.196, 12.282], [6.416, 2.986, 13.669], [10.379, 6.046, 13.49], [5.555, 5.36, 15.279], [6.737, 8.682, 16.192], [5.844, 1.719, 18.003], [10.371, 2.603, 11.931], [10.254, 1.338, 15.34]]}, "structure_after_r2SCAN": {"cell_angstrom": [10.5, 10.5, 29.0], "elements": "O Si Si Si O O O Si O O O Si Si O Si O Si Si Si O Si O O Si O O O Si Si O O O O O Si O O Si O O Si O O O O Si O O Si O O O O Si O Si O O O Si Si O O Si O O O O O O O O Hf O O Hf O O O O Hf O O Hf Hf O Hf O O O Hf O Hf O O O O O Hf O Hf O O O Hf O O Hf O O Hf Hf O O Hf O O O O Hf Hf O O O O Hf O Hf O O Hf O O O Hf O O O Hf O Hf O O Hf O O O O O O B B O Y O O O Y Y B O Y O B", "tags": "11100011111001000110111001011001110001011000001100101011000001110010000121212211121221122211111221212111221211112122221122111122221211222222112111111111111111111111", "positions_angstrom": [[2.019, 1.899, 13.014], [4.891, 5.359, 10.878], [6.662, 6.972, 9.163], [1.159, 3.825, 5.994], [6.919, 7.622, 6.01], [6.469, 1.469, 6.231], [10.12, 3.948, 9.805], [9.626, 2.583, 10.528], [7.577, 9.248, 13.421], [7.838, 10.275, 10.995], [4.072, 9.189, 11.122], [8.874, 3.632, 6.319], [10.361, 4.846, 8.494], [4.024, 0.12, 13.255], [3.841, 4.795, 5.798], [1.033, 4.197, 7.58], [7.846, 0.888, 6.908], [7.277, 0.924, 9.995], [4.194, 10.469, 10.107], [4.77, 3.497, 5.399], [7.659, 5.73, 11.524], [9.946, 1.161, 9.835], [10.576, 7.645, 11.979], [8.081, 8.376, 6.893], [1.217, 0.791, 8.23], [8.836, 4.969, 12.266], [1.856, 8.238, 7.411], [3.548, 9.168, 12.684], [0.457, -0.007, 9.396], [8.982, 2.022, 6.613], [10.392, 9.069, 8.863], [6.261, 4.8, 11.682], [5.473, 6.791, 10.317], [4.605, 5.403, 14.336], [2.26, 1.358, 7.128], [3.602, 4.779, 7.397], [3.718, 9.927, 8.621], [8.336, 10.411, 12.512], [2.317, 4.683, 5.205], [7.95, 2.359, 10.593], [3.513, 1.51, 12.491], [7.567, 8.204, 8.453], [1.594, 2.268, 5.979], [10.159, 4.002, 5.368], [4.715, 6.122, 5.476], [6.066, 3.047, 6.282], [3.715, 5.677, 11.909], [5.675, 0.678, 9.982], [0.318, 7.854, 7.887], [0.245, 6.421, 8.66], [1.2, 9.945, 10.715], [8.157, 9.908, 6.352], [1.945, 9.165, 12.957], [4.162, 3.597, 8.339], [9.924, 10.138, 12.59], [3.547, 6.264, 13.425], [7.372, 3.883, 5.757], [3.384, 2.216, 7.94], [7.768, 0.681, 8.494], [3.17, 9.232, 7.245], [5.41, 7.195, 6.486], [4.306, 4.228, 9.838], [7.804, 6.045, 9.904], [0.621, 9.137, 12.022], [5.585, 6.609, 8.001], [2.811, 0.039, 6.351], [3.376, 1.162, 10.876], [9.612, 7.793, 6.766], [8.996, 4.578, 7.642], [4.389, 8.449, 6.554], [5.712, 3.369, 7.854], [4.097, 7.825, 13.414], [4.282, 0.294, 23.177], [1.912, 10.731, 17.962], [5.754, 0.295, 21.792], [3.178, 0.488, 19.38], [2.989, 9.052, 23.55], [8.274, 7.294, 21.598], [9.818, 9.012, 19.895], [7.174, 9.097, 19.83], [0.448, 2.07, 18.097], [8.278, 3.794, 21.599], [1.732, 7.206, 17.927], [4.282, 3.795, 23.18], [6.866, 5.548, 22.084], [7.278, 7.201, 18.043], [0.298, 5.508, 17.651], [5.749, 7.296, 21.79], [0.183, 2.044, 23.6], [0.182, 9.046, 23.603], [7.454, 0.165, 15.328], [9.632, 3.664, 17.779], [8.384, 3.773, 19.397], [7.081, 1.982, 19.853], [1.778, 5.56, 20.021], [3.029, 0.296, 21.592], [5.43, 9.044, 23.605], [2.126, 9.017, 19.87], [9.534, 3.794, 23.18], [7.368, 0.28, 17.69], [1.616, 5.549, 22.078], [4.082, 2.338, 18.918], [1.67, 3.931, 17.884], [4.775, 7.655, 18.638], [1.619, 2.047, 22.077], [0.498, 7.298, 21.787], [9.59, 5.572, 19.353], [6.869, 2.045, 22.085], [9.356, 0.461, 15.432], [9.579, 2.093, 19.713], [6.168, 9.028, 17.98], [8.645, 7.348, 19.528], [5.754, 3.796, 21.793], [7.11, 5.598, 20.014], [1.618, 9.047, 22.076], [0.503, 0.296, 21.787], [0.181, 5.546, 23.603], [5.427, 5.546, 23.606], [10.053, 5.678, 15.851], [2.831, 3.807, 19.484], [9.532, 7.296, 23.18], [8.28, 0.289, 21.6], [4.151, 5.284, 19.209], [9.737, 7.613, 17.708], [9.945, 10.724, 18.061], [8.512, 0.356, 19.479], [3.027, 3.797, 21.596], [9.537, 0.293, 23.179], [8.24, 5.548, 23.554], [8.243, 2.047, 23.555], [0.604, 9.076, 18.343], [2.987, 5.551, 23.549], [8.777, 7.38, 14.131], [6.831, 3.981, 18.019], [6.868, 9.045, 22.083], [3.022, 7.305, 21.594], [0.501, 3.798, 21.788], [2.99, 2.048, 23.549], [4.279, 7.297, 23.178], [5.431, 2.045, 23.606], [3.008, 7.118, 19.437], [1.755, 2.037, 19.919], [8.24, 9.045, 23.556], [5.871, 5.737, 18.376], [4.787, 10.421, 18.36], [7.701, 1.16, 13.33], [10.331, 2.048, 13.988], [0.648, 1.852, 16.163], [6.912, 4.973, 14.738], [4.626, 2.606, 12.813], [0.682, 2.147, 12.94], [7.919, 7.898, 13.229], [5.667, 6.027, 16.386], [8.082, 6.683, 16.009], [6.358, 1.795, 15.574], [2.046, 6.065, 13.882], [7.381, 7.217, 12.202], [6.53, 3.089, 13.504], [10.464, 6.033, 13.43], [5.701, 5.466, 15.138], [6.792, 8.864, 16.049], [5.922, 1.956, 17.803], [10.583, 2.636, 11.813], [10.317, 1.433, 15.213]]}, "run_times": ["melt and quench of 2 cells with the learned potential PET-MAD, 64 runs (164 atoms): 2,114 to 5,485 s each on 4 vCPUs (AMD EPYC, Intel Xeon).", "r²SCAN relaxation, 128 runs (164 atoms): 118 to 1,173 s each on 16 vCPUs (AMD EPYC, Intel Xeon).", "HSE06 single point, 4 runs (164 atoms): 602 to 1,145 s each on 16 vCPUs (Intel Xeon)."]}